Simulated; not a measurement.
{"formula": "K2(NO2)(NO3)", "space_group": "P1", "property": "spin–orbit splittings at the band edges", "method": {"name": "r²SCAN with spin–orbit coupling", "program": "dft", "known_error": "In our tests on 11 semiconductors with no atom heavier than tellurium, r²SCAN's split-off energies were typically 5% under the measured ones (in Carrier and Wei, arXiv:cond-mat/0403409), while its gaps are usually too narrow, and its spin splittings have had only one test against measurement (Sakano et al., arXiv:1205.3005)."}, "notes": ["The bands, and so the gap, were made self-consistent with spin–orbit coupling, with no atom moved.", "Coordinates of k are in the reciprocal axes of the conventional cell.", "The remaining notes are on the crystal's structure and ground state.", "The gap in r²SCAN is typically 20 to 30% too narrow, by our tests."], "values": {"r²SCAN_gap_without_the_coupling_eV": 2.9, "r²SCAN_gap_with_the_coupling_eV": 2.9, "valence_top_at": "near k = (0.13, 0.44, −0.29)", "conduction_bottom_at": "near k = (−0.52, 0.25, 0.12)", "valence_spin_splitting_meV": 1, "conduction_spin_splitting_meV": 1}, "structure": {"cell": {"a": 4.494, "b": 5.19, "c": 6.708, "alpha": 89.55, "beta": 106.12, "gamma": 94.23}, "sites": [["K", "1a", 0, 0, 0], ["K", "1a", 0.1632, 0.5308, 0.5158], ["N", "1a", 0.5041, 0.4641, 0.0081], ["N", "1a", 0.581, 0.0433, 0.5329], ["O", "1a", 0.3149, 0.041, 0.4076], ["O", "1a", 0.429, 0.6841, 0.9404], ["O", "1a", 0.7025, 0.248, 0.6289], ["O", "1a", 0.7199, 0.8408, 0.566], ["O", "1a", 0.7752, 0.457, 0.1243]], "relaxed_in": "r²SCAN", "starting_structure": "a calculated one from the Alexandria database"}, "ground_state": {"method": "r²SCAN", "program": "dft", "energy_above_hull_meV_per_atom": 17, "magnetic_order": "none"}, "notes_on_the_results": {"notes": ["Without the coupling, neither edge is a threefold level that lies clear of the other bands, so no split-off energy is given.", "Spins at the valence edge: the band's two branches lie within 1 meV of each other. The edge is a valley away from the k-points at which time reversal makes them meet, so it has no linear coefficient.", "Spins at the conduction edge: the band's two branches lie within 1 meV of each other. The edge is a valley away from the k-points at which time reversal makes them meet, so it has no linear coefficient."]}, "run_times": {"this_property": ["r²SCAN+SOC single point with band energies (9 atoms, 72 k-points, with a search for the band edges over many further k-points): 13 s on 16 vCPUs (AMD EPYC)."]}}